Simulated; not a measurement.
{"formula": "GdRh2", "space_group": "Fd-3m", "property": "relaxed structure and ground state", "method": {"name": "rVV10", "program": "VASP 6.6.1", "in_general": "The crystal is relaxed with density functional theory in VASP, a plane-wave PAW code, using rVV10, a nonlocal van der Waals functional, with spin. DFT starts from a learned potential's guess (PET-MAD or PET-OMat) where that lies near the starting structure, and from the starting structure too where the guess goes far. A few collinear magnetic orders are tried wherever a moment survives, and the relaxation keeps the starting symmetry unless such an order lowers it. All this is at 0 K, for perfectly ordered crystals, without zero-point energy, spin–orbit coupling or a Hubbard U. VASP gives the energies, forces and stresses, and our own optimiser moves the atoms and the cell, with the stress corrected for the finite cutoff."}, "caution": "Some of these results are doubtful; see the notes after them.", "values": {"volume_Å3_per_atom": 18.51, "density_g_per_cm3": 10.86, "formation_energy_eV_per_atom": -0.725, "band_gap_eV": 0.0, "magnetic_order": "ferromagnetic", "net_spin_moment_μB_per_formula_unit": 6.98, "largest_atomic_spin_moment_μB": 6.99}, "structure": {"origin_choice": 2, "cell": {"a": 7.63}, "sites": [["Gd", "8a", 0.125, 0.125, 0.125], ["Rh", "16d", 0.5, 0.5, 0.5]], "relaxed_in": "rVV10", "starting_structure": "a calculated one from the Materials Project", "before_relaxation": {"space_group": "Fd-3m", "origin_choice": 2, "cell": {"a": 7.531}, "sites": [["Gd", "8a", 0.125, 0.125, 0.125], ["Rh", "16d", 0.5, 0.5, 0.5]]}}, "notes_on_the_results": {"notes": ["Relaxed GdRh₂: space group Fd-3m, 6 atoms in the primitive cell, 18.51 Å³ per atom, 10.86 g/cm³", "Neighbours: Gd has 12 Rh at 3.16 Å and 4 Gd at 3.30 Å. Rh has 6 Rh at 2.70 Å and 6 Gd at 3.16 Å [icosahedron].", "Formation energy: −0.725 eV per atom, from hcp Gd (space group P6_3/mmc, antiferromagnetic in rVV10, unlike the real metal) and fcc Rh (space group Fm-3m).", "Magnetism: undecided, since the lowest states are too close to rank with confidence. One has opposed spins and no net moment, and the results here are for another, which is ferromagnetic, with a net moment of 6.98 μB per formula unit (μ₀M = 1.465 T). The moments within atomic spheres, whose radii are about 0.4 of each atom's shortest bond and so grow with it, are Gd 6.99, Rh −0.07 μB.", "This is the lowest state found from five collinear starts. On the structure relaxed from parallel spins, rougher runs with fewer k-points give the states these energies in meV per Gd, by the share of Gd–Gd pairs that are opposed: parallel, 0; 3/4 at 3.30 Å, +4.2; half at 3.30 Å, +5.5; 1/4 at 3.30 Å, +5.6; all at 3.30 Å, +7.3. With the full k-points, and relaxed only where that promised a gain, the best other state lies 4.3 meV per Gd higher.", "Band gap (rVV10): none, so it is a metal. The density of states at the Fermi level, averaged over about 0.1 eV, is 0.55 per eV per atom. Its spin polarisation is 3%, in favour of the minority spin."]}, "run_times": {"this_calculation": ["VASP, rVV10 single point, 9 runs (spin-polarised): from 85 s (6 atoms, 4×4×4 k-mesh, light settings) to 9.3 min (12 atoms, 256 k-points) on 16 vCPUs, summing to 41 min.", "The learned potential PET-OMat, finite-difference Hessian to precondition DFT's relaxation (6 atoms): 12 s on 4 vCPUs (AMD EPYC).", "VASP, rVV10 relaxation (6 atoms, 6×6×6 k-mesh, spin-polarised, 3 steps): 7.2 min on 16 vCPUs (AMD EPYC).", "VASP, rVV10 single point with band energies (6 atoms, 8×8×8 k-mesh, bands at 45 k-points, spin-polarised): 3.5 min on 16 vCPUs (AMD EPYC).", "Together these used 14 vCPU-hours."]}}